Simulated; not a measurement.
{"formula": "CaY2ZrO6", "space_group": "R3", "property": "relaxed structure and formation energy", "method": {"name": "r²SCAN", "program": "dft", "known_error": "On oxides and halides in our tests, it missed measured formation enthalpies by 0.07 eV per atom and volumes by 1% on average. Its competing phases and elements may have used any of our builds. Put on one zero, their energies agreed within 0.13 meV per atom in nine of ten, but about one magnetic run in fifty ended in another state."}, "notes": ["A learned potential took the relaxation's first steps, and DFT finished it. No distortion of lower symmetry was looked for, except any that an order of spins or orbitals brings, so the crystal may be unstable against one.", "The hull is built from a list of measured and predicted phases of these elements, in the same method. Most of those were relaxed by a learned potential and then loosely by DFT, which in a few left the potential's cell as it was.", "In our tests the cohesive energies of 22 transition metals missed by 0.4 eV per atom on average, and a compound carries its elements' errors in proportion.", "A label such as Y1 counts that element's sites, in the structure's order.", "Our list of phases has no other structure of this formula, so none was compared.", "The gap in r²SCAN is typically 20 to 30% too narrow, by our tests."], "structure": {"cell": {"a": 5.707, "c": 14.949}, "sites": [["Ca", "3a", 0, 0, 0], ["Y", "3a", 0, 0, 0.2188], ["Y", "3a", 0, 0, 0.7207], ["Zr", "3a", 0, 0, 0.5086], ["O", "9b", 0.01, 0.3697, 0.7807], ["O", "9b", 0.0586, 0.6748, 0.2741]], "relaxed_in": "r²SCAN", "before_relaxation": {"source": "a calculated one from the Alexandria database", "space_group": "R3", "cell": {"a": 5.757, "c": 15.136}, "sites": [["Ca", "3a", 0, 0, 0], ["Y", "3a", 0, 0, 0.2188], ["Y", "3a", 0, 0, 0.7205], ["Zr", "3a", 0, 0, 0.5088], ["O", "9b", 0.0104, 0.3685, 0.7812], ["O", "9b", 0.0581, 0.6755, 0.2747]]}}, "values": {"formation_energy_eV_per_atom": -3.69, "energy_above_hull_meV_per_atom": 43, "cohesive_energy_eV_per_atom": 7.0, "band_gap_eV": 5.18, "gap_is_direct": false, "least_direct_gap_eV": 5.31, "density_g_per_cm3": 4.79, "volume_Å3_per_atom": 14.06, "magnetic_order": "none", "dimensions_of_bonding": 3, "is_polar": true, "nearest_neighbours_Å": {"Zr–O": 2.08, "Y–O": 2.2, "Ca–O": 2.29}, "neighbours": {"Ca": "6 O (3 at 2.29 and 3 at 2.46 Å) [CaO₆ octahedron, angles 77 to 106°]", "Y1": "6 O (3 at 2.20 and 3 at 2.37 Å) [YO₆ octahedron, angles 77 to 107°]", "Y2": "6 O (3 at 2.27 and 3 at 2.32 Å) [YO₆ octahedron, angles 73 to 105°]", "Zr": "6 O (3 at 2.08 and 3 at 2.17 Å) [ZrO₆ octahedron, angles 79 to 102°]", "O1": "1 Zr at 2.08 Å, 2 Y at 2.27 and 2.37 Å and 1 Ca at 2.46 Å", "O2": "1 Zr at 2.17 Å, 2 Y at 2.20 and 2.32 Å and 1 Ca at 2.29 Å"}, "shortest_distances_of_other_pairs_Å": {"Y–Zr": 3.17, "Ca–Y": 3.27}, "lowest_mixture_of_other_formulas": [{"formula": "Y2O3", "space_group": "Ia-3", "share_of_atoms": 0.5, "formation_energy_eV_per_atom": -3.871, "structure_is_from": "the Materials Project"}, {"formula": "CaZrO3", "space_group": "Pnma", "share_of_atoms": 0.5, "formation_energy_eV_per_atom": -3.595, "structure_is_from": "the Materials Project"}], "energy_above_that_mixture_meV_per_atom": 43}, "notes_on_the_results": {"notes": ["Through its 6 O, Ca shares a face with 1 Y, edges with 3 Y, and corners with 3 Y and 6 Zr. Through its 6 O, Y1 shares a face with 1 Ca, edges with 3 Zr, and corners with 3 Ca and 6 Y (Y–O–Y 125 to 133°). Through its 6 O, Y2 shares a face with 1 Zr, edges with 3 Ca, and corners with 6 Y (Y–O–Y 125 to 133°) and 3 Zr. Through its 6 O, Zr shares a face with 1 Y, edges with 3 Y, and corners with 6 Ca and 3 Y.", "The formation energy is relative to fcc Ca, hcp Y (ferromagnetic in r²SCAN, unlike the real metal; the moments lower that metal by about 40 meV per Y atom), ω-Zr (lower in r²SCAN than its usual form) and O₂ molecules.", "No moments survive from a start with parallel spins.", "The band gap is indirect, from the zone-boundary point k = (0.5, 0, 0.5) to Γ. The least direct gap lies at a point near k = (0.53, −0.08, 0.44). Here k is in the reciprocal axes of the conventional cell."]}, "run_times": {"relaxation_and_ground_state": ["The learned potential PET-MAD, first guess at the structure, which DFT may not use (10 atoms): 15 s on 4 vCPUs (AMD EPYC).", "r²SCAN single point, 2 runs (10 atoms): 10 s (4×4×4 k-mesh, spin-polarised) and 13 s (320 k-points) on 4 vCPUs (AMD EPYC).", "r²SCAN relaxation (10 atoms, 4×4×4 k-mesh, 4 steps): 7 s on 4 vCPUs (AMD EPYC).", "r²SCAN single point with band energies, 2 runs (10 atoms, 4×4×4 k-mesh): 11 s (bands at 52 k-points) and 17 s (bands at 89 k-points) on 4 vCPUs (AMD EPYC).", "Together these used 4.9 vCPU-minutes."]}}